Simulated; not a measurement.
{"formula": "C13H11CuN3O5S", "space_group": "P1", "property": "relaxed structure and formation energy", "method": {"name": "r²SCAN+rVV10", "program": "dft", "known_error": "On molecular and organic crystals with hydrogen in our tests, none with a Hubbard U, it put 14 formation energies 0.1 eV per atom below their measured enthalpies, and made volumes 5% too small, on average. Its competing phases and elements may have used any of our builds. Put on one zero, their energies agreed within 0.13 meV per atom in nine of ten, but about one magnetic run in fifty ended in another state."}, "notes": ["The hull is built from a list of measured and predicted phases of these elements, in the same method. Most of those were relaxed by a learned potential and then loosely by DFT, which in a few left the potential's cell as it was.", "In our tests the cohesive energies of 22 transition metals missed by 0.4 eV per atom on average, and a compound carries its elements' errors in proportion.", "The formation energy leaves out zero-point energy, which matters with so much hydrogen.", "An organic compound can lie far above the hull and still keep, since its bonds change only over high barriers.", "The groups are judged by their atoms' distances, and leave out bonds to metals.", "A label such as Cu1 counts that element's sites, in the structure's order.", "The formation energy is relative to fcc Cu, graphite, O₂ molecules, N₂ molecules, H₂ molecules and orthorhombic S₈.", "Our list of phases has no other structure of this formula, so none was compared.", "r²SCAN binds monovalent Cu in oxides too weakly against divalent Cu and the metal, by about 0.1 eV for each Cu atom in our test against measurement. So it makes Cu₂O unstable against CuO and Cu, though the real one is stable.", "Without a U, the gap in r²SCAN+rVV10 of a compound with moments on an open d shell can be several times too narrow.", "r²SCAN+rVV10 can choose the wrong magnetic order, or give one to a crystal that really has none."], "caution": "Some of these results are doubtful; see the notes after them.", "structure": {"cell": {"a": 7.573, "b": 9.22, "c": 10.814, "alpha": 106.62, "beta": 101.2, "gamma": 90.55}, "sites": [["Cu", "1a", -0.0007, 0.0004, -0.0023], ["Cu", "1a", 0.456, 0.3597, 0.8378], ["C", "1a", 0.0154, 0.3615, 0.3505], ["C", "1a", 0.0445, 0.2249, 0.2638], ["C", "1a", 0.1391, 0.5376, 0.9854], ["C", "1a", 0.2316, 0.9224, 0.659], ["C", "1a", 0.2371, 0.8877, 0.5265], ["C", "1a", 0.3049, 0.0628, 0.7422], ["C", "1a", 0.3125, 0.1046, 0.8868], ["C", "1a", 0.3144, 0.9948, 0.4813], ["C", "1a", 0.3833, 0.1336, 0.5705], ["C", "1a", 0.4065, 0.4478, 0.1585], ["C", "1a", 0.4198, 0.2946, 0.0894], ["C", "1a", 0.4484, 0.4993, 0.2958], ["C", "1a", 0.4803, 0.1968, 0.1649], ["C", "1a", 0.5064, 0.4003, 0.3684], ["C", "1a", 0.5235, 0.2495, 0.3013], ["C", "1a", 0.5976, 0.8183, 0.8484], ["C", "1a", 0.7545, 0.8404, 0.5394], ["C", "1a", 0.778, 0.9339, 0.4628], ["C", "1a", 0.7816, 0.8986, 0.6761], ["C", "1a", 0.8284, 0.2491, 0.9386], ["C", "1a", 0.8341, 0.086, 0.5259], ["C", "1a", 0.8331, 0.0534, 0.7409], ["C", "1a", 0.8558, 0.4326, 0.1651], ["C", "1a", 0.86, 0.1455, 0.6617], ["C", "1a", 0.8898, 0.2934, 0.0849], ["C", "1a", 0.9208, 0.4672, 0.3], ["O", "1a", 0.0339, 0.7601, 0.2436], ["O", "1a", 0.1115, 0.8981, 0.1283], ["O", "1a", 0.1884, 0.4622, 0.6874], ["O", "1a", 0.2556, 0.0097, 0.9342], ["O", "1a", 0.3207, 0.5934, 0.5889], ["O", "1a", 0.4822, 0.5576, 0.9731], ["O", "1a", 0.4816, 0.4713, 0.7095], ["O", "1a", 0.7495, 0.341, 0.8859], ["O", "1a", 0.8296, 0.8746, 0.1429], ["O", "1a", 0.9484, 0.797, 0.8691], ["N", "1a", 0.3254, 0.5104, 0.6608], ["N", "1a", 0.3786, 0.1661, 0.6982], ["N", "1a", 0.3845, 0.2463, 0.9521], ["N", "1a", 0.8668, 0.1075, 0.8781], ["N", "1a", 0.9836, 0.1924, 0.1339], ["N", "1a", 0.9875, 0.8426, 0.1728], ["H", "1a", 0.0669, 0.3851, 0.4555], ["H", "1a", 0.0514, 0.5534, 0.0561], ["H", "1a", 0.1084, 0.6151, 0.9259], ["H", "1a", 0.1195, 0.1391, 0.2973], ["H", "1a", 0.1299, 0.4204, 0.9239], ["H", "1a", 0.1741, 0.8433, 0.7], ["H", "1a", 0.1826, 0.7787, 0.4592], ["H", "1a", 0.3218, 0.9703, 0.3783], ["H", "1a", 0.4453, 0.2216, 0.5415], ["H", "1a", 0.4358, 0.618, 0.3451], ["H", "1a", 0.4946, 0.0791, 0.1154], ["H", "1a", 0.4724, 0.7971, 0.775], ["H", "1a", 0.5398, 0.4414, 0.4751], ["H", "1a", 0.5729, 0.1707, 0.3555], ["H", "1a", 0.5972, 0.7459, 0.9123], ["H", "1a", 0.6218, 0.9375, 0.905], ["H", "1a", 0.7166, 0.7202, 0.4947], ["H", "1a", 0.7587, 0.8884, 0.3565], ["H", "1a", 0.7814, 0.5107, 0.1202], ["H", "1a", 0.8605, 0.1599, 0.4686], ["H", "1a", 0.9035, 0.2641, 0.7081], ["H", "1a", 0.8997, 0.5764, 0.3647], ["S", "1a", 0.3641, 0.5901, 0.0771], ["S", "1a", 0.7754, 0.7615, 0.7622]], "relaxed_in": "r²SCAN+rVV10", "before_relaxation": {"source": "a measured one from the Crystallography Open Database", "space_group": "P1", "cell": {"a": 7.772, "b": 9.271, "c": 10.851, "alpha": 105.76, "beta": 101.29, "gamma": 90.42}, "sites": [["Cu", "1a", 0, 0, 0], ["Cu", "1a", 0.456, 0.3579, 0.8358], ["C", "1a", 0.0149, 0.3636, 0.3457], ["C", "1a", 0.0461, 0.2281, 0.2618], ["C", "1a", 0.1415, 0.5359, 0.9848], ["C", "1a", 0.2318, 0.9261, 0.6652], ["C", "1a", 0.2356, 0.8905, 0.5331], ["C", "1a", 0.3046, 0.0639, 0.7454], ["C", "1a", 0.3127, 0.1079, 0.8898], ["C", "1a", 0.3127, 0.9943, 0.4862], ["C", "1a", 0.3825, 0.1312, 0.5724], ["C", "1a", 0.4081, 0.4459, 0.1546], ["C", "1a", 0.4209, 0.2951, 0.089], ["C", "1a", 0.4488, 0.4985, 0.2912], ["C", "1a", 0.479, 0.198, 0.1646], ["C", "1a", 0.5036, 0.3989, 0.3639], ["C", "1a", 0.521, 0.2508, 0.2998], ["C", "1a", 0.6021, 0.8187, 0.85], ["C", "1a", 0.7576, 0.8398, 0.5443], ["C", "1a", 0.7787, 0.9316, 0.4674], ["C", "1a", 0.7844, 0.8989, 0.6802], ["C", "1a", 0.8255, 0.2433, 0.9359], ["C", "1a", 0.8299, 0.0824, 0.5268], ["C", "1a", 0.8336, 0.0511, 0.7423], ["C", "1a", 0.8525, 0.4283, 0.1583], ["C", "1a", 0.8564, 0.1421, 0.6619], ["C", "1a", 0.8876, 0.2911, 0.0821], ["C", "1a", 0.9178, 0.4654, 0.2925], ["O", "1a", 0.0363, 0.7605, 0.2464], ["O", "1a", 0.1142, 0.9003, 0.1323], ["O", "1a", 0.1974, 0.4624, 0.6874], ["O", "1a", 0.2538, 0.0157, 0.938], ["O", "1a", 0.3249, 0.5938, 0.5893], ["O", "1a", 0.477, 0.5541, 0.9668], ["O", "1a", 0.4838, 0.4672, 0.7052], ["O", "1a", 0.7453, 0.3333, 0.8825], ["O", "1a", 0.8379, 0.8775, 0.1482], ["O", "1a", 0.9473, 0.7986, 0.8756], ["N", "1a", 0.33, 0.5094, 0.6596], ["N", "1a", 0.3784, 0.1647, 0.6996], ["N", "1a", 0.3852, 0.2464, 0.951], ["N", "1a", 0.8686, 0.1059, 0.8794], ["N", "1a", 0.984, 0.1923, 0.1326], ["N", "1a", 0.9909, 0.8447, 0.1772], ["H", "1a", 0.059, 0.3861, 0.4373], ["H", "1a", 0.0659, 0.5365, 0.0473], ["H", "1a", 0.1025, 0.6083, 0.9357], ["H", "1a", 0.1138, 0.1586, 0.2975], ["H", "1a", 0.1345, 0.4352, 0.9239], ["H", "1a", 0.18, 0.8568, 0.6998], ["H", "1a", 0.1861, 0.7964, 0.4757], ["H", "1a", 0.3177, 0.972, 0.3962], ["H", "1a", 0.4343, 0.2028, 0.5402], ["H", "1a", 0.439, 0.6013, 0.3338], ["H", "1a", 0.4898, 0.0951, 0.1231], ["H", "1a", 0.4926, 0.8093, 0.7849], ["H", "1a", 0.529, 0.4322, 0.4568], ["H", "1a", 0.5626, 0.1835, 0.3496], ["H", "1a", 0.5909, 0.7538, 0.9063], ["H", "1a", 0.6252, 0.9232, 0.9036], ["H", "1a", 0.7248, 0.7361, 0.5052], ["H", "1a", 0.7586, 0.8925, 0.375], ["H", "1a", 0.7852, 0.496, 0.12], ["H", "1a", 0.8471, 0.146, 0.4742], ["H", "1a", 0.8904, 0.2458, 0.7], ["H", "1a", 0.8962, 0.5595, 0.3473], ["S", "1a", 0.3636, 0.5865, 0.0712], ["S", "1a", 0.7787, 0.7637, 0.7691]]}}, "values": {"formation_energy_eV_per_atom": -0.154, "energy_above_hull_meV_per_atom": 383, "cohesive_energy_eV_per_atom": 4.91, "band_gap_eV": 1.7, "gap_is_direct": false, "least_direct_gap_eV": 1.72, "density_g_per_cm3": 1.81, "volume_Å3_per_atom": 10.41, "magnetic_order": "ferrimagnetic", "kind_of_order_is_decided_in_this_method": false, "net_moment_μB_per_formula_unit": 0.0, "covalent_groups_of_non_metals_per_formula_unit": {"C13H11N2O2S": 1, "NO3": 1}, "dimensions_of_bonding": 1, "is_polar": true, "nearest_neighbours_Å": {"C–H": 1.08, "O–N": 1.23, "C–O": 1.24, "C–N": 1.33, "C–C": 1.38, "O–S": 1.53, "Cu–O": 1.97}, "neighbours": {"Cu1 and Cu2": "4 O (3 at 1.97 to 2.20 and 1 at 2.69 to 2.70 Å) and 2 N at 1.97 to 1.98 Å [1 more N at 2.71 to 2.72 Å]", "C1, C4, C5, C8, C12, C13, C14, C15, C17, C18, C21, C23, C24 and C26": "1 H at 1.08 to 1.09 Å and 2 C at 1.38 to 1.41 Å (C–C–C 118 to 121°)", "C2 and C9": "1 H at 1.08 Å, 1 N at 1.33 Å and 1 C at 1.39 Å (N–C–C 122°)", "C3 and C16": "3 H at 1.09 Å and 1 S at 1.78 Å", "C6, C11, C22 and C25": "1 N at 1.34 to 1.39 Å and 2 C at 1.38 to 1.49 Å", "C7 and C20": "1 O at 1.24 to 1.25 Å, 1 N at 1.35 Å and 1 C at 1.49 Å", "C10 and C19": "2 C at 1.39 to 1.41 Å (121° apart) and 1 S at 1.78 Å", "O1 and O5": "1 N at 1.23 Å", "O2 and O7": "1 N at 1.30 Å and 1 Cu at 1.98 Å (N–O–Cu 110°)", "O3 and O9": "1 N at 1.24 Å and 1 Cu at 2.69 to 2.70 Å (N–O–Cu 78°)", "O4 and O8": "1 C at 1.24 to 1.25 Å and 1 Cu at 2.19 to 2.20 Å (C–O–Cu 127 to 128°)", "O6 and O10": "1 S at 1.53 to 1.54 Å and 1 Cu at 1.97 Å (S–O–Cu 120°)", "N1 and N6": "3 O at 1.23 to 1.30 Å", "N2, N3, N4 and N5": "2 C at 1.33 to 1.39 Å (120° apart) and 1 Cu at 1.97 to 1.98 Å", "H1, H2, H3, H4, H5, H6, H7, H8, H9, H10, H11, H12, H13, H14, H15, H16, H17, H18, H19, H20, H21 and H22": "1 C at 1.08 to 1.09 Å", "S1 and S2": "1 O at 1.53 to 1.54 Å and 2 C at 1.78 Å"}, "shortest_distances_of_other_pairs_Å": {"Cu–C": 2.78}, "lowest_mixture_of_other_formulas": [{"formula": "NH4CH2O2N", "space_group": "Ibam", "share_of_atoms": 0.324, "formation_energy_eV_per_atom": -0.731, "structure_is_from": "the Materials Project"}, {"formula": "C", "share_of_atoms": 0.324}, {"formula": "NH4HCO3", "space_group": "Pccn", "share_of_atoms": 0.294, "formation_energy_eV_per_atom": -0.965, "structure_is_from": "the Materials Project"}, {"formula": "CuS", "space_group": "R-3m", "share_of_atoms": 0.059, "formation_energy_eV_per_atom": -0.291, "structure_is_from": "our own calculations"}], "energy_above_that_mixture_meV_per_atom": 383}, "measured": ["Measured at 90 K: a = 7.772 Å, b = 9.271 Å, c = 10.851 Å, α = 105.76°, β = 101.29° and γ = 90.42° (Maji et al., Dalton transactions, 2015; COD 7036420). The relaxed volume is 3.9% smaller. In the measured cell, the relaxed fractional coordinates put every atom but H within 0.09 Å of its measured place, and every H within 0.21 Å. A measured place of H is often rough, above all where it was found with X-rays, which hardly see H and put it too near the atom that it is bonded to."], "notes_on_the_results": {"notes": ["DFT reaches this structure both by itself and after a learned potential has taken the relaxation's first steps. No distortion of lower symmetry was looked for, except any that an order of spins or orbitals brings, so the crystal may be unstable against one.", "The lowest orders that were compared lie within 1 meV per magnetic atom of each other, so in this method the crystal would order only below about 10 K, if at all, unless other pairs of spins couple more strongly.", "Through its 4 O, each Cu shares an edge with 1 N. Through their 3 O, N1 and N6 each share an edge with 1 Cu. That count leaves out C and S.", "The strongest bonds, judged by their lengths, form chains, and the shortest contact between those is O–H at 2.23 Å. Between atoms other than H it is C–O at 3.02 Å.", "The CuS in the mixture lies 8 meV per atom below a measured form, which is in space group P6_3/mmc (COD 9009723).", "The magnetic order is undecided, since the lowest states are too close to rank with confidence. Its opposed Cu moments are equal, as in an antiferromagnet, and it counts as ferrimagnetic only because no symmetry relates their sites.", "The band gap is indirect, from Γ to the zone-boundary point k = (0.5, −0.5, 0). Both edges of the gap belong to the spin of the positive moments. The least direct gap within one spin lies at Γ. Here k is in the reciprocal axes of the conventional cell."]}, "run_times": {"relaxation_and_ground_state": ["The learned potential PET-MAD, first guess at the structure, which DFT may not use (68 atoms): 74 s on 4 vCPUs (AMD EPYC).", "r²SCAN+rVV10 single point, 25 runs: from 13 s (68 atoms, 12 k-points, light settings) to 39 s (136 atoms, 9 k-points, spin-polarised, light settings) on 16 vCPUs (AMD EPYC), summing to 11 min.", "r²SCAN+rVV10 relaxation, 6 runs (spin-polarised): from 67 s (68 atoms, 12 k-points, 9 steps) to 3.9 min (136 atoms, 40 k-points, 2 steps) on 16 vCPUs (AMD EPYC), summing to 15 min.", "r²SCAN+rVV10 single point with band energies, 2 runs (68 atoms, 80 k-points, spin-polarised): 2.9 min (bands at 36 k-points) and 4.0 min (bands at 82 k-points) on 16 vCPUs (AMD EPYC).", "Together these used 8.8 vCPU-hours."]}}